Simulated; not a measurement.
{"formula": "RbCr3Se3", "space_group": "P6_3/m", "property": "relaxed structure and formation energy", "method": {"name": "r²SCAN", "program": "dft", "known_error": "On compounds other than oxides and halides in our tests, it missed measured formation enthalpies by 0.06 eV per atom and volumes by 1.6% on average. Its competing phases and elements may have used any of our builds. Put on one zero, their energies agreed within 0.13 meV per atom in nine of ten, but about one magnetic run in fifty ended in another state."}, "notes": ["A learned potential took the relaxation's first steps, and DFT finished it. No distortion of lower symmetry was looked for, except any that an order of spins or orbitals brings, so the crystal may be unstable against one.", "The hull is built from a list of measured and predicted phases of these elements, in the same method. Most of those were relaxed by a learned potential and then loosely by DFT, which in a few left the potential's cell as it was.", "In our tests the cohesive energies of 22 transition metals missed by 0.4 eV per atom on average, and a compound carries its elements' errors in proportion.", "The formation energy is relative to bcc Rb, antiferromagnetic bcc Cr and trigonal Se.", "Our list of phases has no other structure of this formula, so none was compared.", "r²SCAN can choose the wrong magnetic order, or give one to a crystal that really has none."], "caution": "Some of these results are doubtful; see the notes after them.", "structure": {"cell": {"a": 9.325, "c": 4.532}, "sites": [["Rb", "2c", "1/3", "2/3", 0.25], ["Cr", "6h", 0.033, 0.2005, 0.25], ["Se", "6h", 0.338, 0.2817, 0.25]], "relaxed_in": "r²SCAN", "before_relaxation": {"source": "a guess, made by putting other elements into another crystal's structure, and relaxing or resizing it with learned potentials", "space_group": "P6_3/m", "cell": {"a": 9.319, "c": 4.132}, "sites": [["Rb", "2c", "1/3", "2/3", 0.25], ["Cr", "6h", 0.0247, 0.1607, 0.25], ["Se", "6h", 0.3308, 0.2793, 0.25]]}}, "values": {"formation_energy_eV_per_atom": -0.858, "energy_above_hull_meV_per_atom": 0, "cohesive_energy_eV_per_atom": 3.54, "band_gap_eV": 0.88, "gap_is_direct": true, "least_direct_gap_eV": 0.88, "density_g_per_cm3": 4.66, "volume_Å3_per_atom": 24.37, "magnetic_order": "antiferromagnetic", "kind_of_order_is_decided_in_this_method": true, "net_moment_μB_per_formula_unit": 0.0, "dimensions_of_bonding": 3, "is_polar": false, "nearest_neighbours_Å": {"Cr–Se": 2.54, "Rb–Se": 3.61}, "neighbours": {"Rb": "9 Se (3 at 3.61 and 6 at 3.64 Å)", "Cr": "4 Se (1 at 2.54, 1 at 2.55 and 2 at 2.56 Å) and 6 Cr (4 at 2.85 and 2 at 3.01 Å)", "Se": "4 Cr (1 at 2.54, 1 at 2.55 and 2 at 2.56 Å) and 3 Rb (1 at 3.61 and 2 at 3.64 Å)"}, "shortest_distances_of_other_pairs_Å": {"Rb–Cr": 3.82}, "lowest_mixture_of_other_formulas": [{"formula": "RbCr3Se5", "space_group": "C2/m", "share_of_atoms": 0.429, "formation_energy_eV_per_atom": -0.998, "structure_is_by_analogy": true}, {"formula": "RbCrSe2", "space_group": "R-3m", "share_of_atoms": 0.381, "formation_energy_eV_per_atom": -1.092, "structure_is_by_analogy": true}, {"formula": "Cr", "share_of_atoms": 0.191}], "energy_above_that_mixture_meV_per_atom": -14}, "notes_on_the_results": {"notes": ["Through its 4 Se, Cr shares edges with 4 Cr, and corners with 4 Cr (Cr–Se–Cr 72 to 125°). That count leaves out Rb.", "The band gap is direct, at M.", "Without a U, the gap in r²SCAN of a compound with moments on an open d shell can be several times too narrow."]}, "run_times": {"relaxation_and_ground_state": ["The learned potential PET-OMat, first guess at the structure, which DFT may not use (14 atoms): 10 s on 4 vCPUs (AMD EPYC).", "r²SCAN single point, 6 runs (14 atoms): from 9 s (250 k-points, light settings) to 34 s (160 k-points) on 4 vCPUs, summing to 2.0 min.", "r²SCAN single point, 41 runs: from 6 s (14 atoms, 360 k-points, light settings) to 4.5 min (14 atoms, 250 k-points, spin-polarised, light settings) on 16 vCPUs, summing to 24 min.", "r²SCAN relaxation, 18 runs (spin-polarised): from 10 s (14 atoms, 144 k-points, 5 steps) to 4.5 min (28 atoms, 72 k-points, 14 steps) on 16 vCPUs, summing to 20 min.", "r²SCAN single point (14 atoms, 250 k-points, spin-polarised, light settings): 2.6 min on 16 vCPUs (AMD EPYC).", "r²SCAN single point with band energies, 2 runs (14 atoms, 128 k-points, spin-polarised): 15 s (bands at 13 k-points) and 44 s (bands at 56 k-points) on 16 vCPUs.", "Together these used 13 vCPU-hours."]}}